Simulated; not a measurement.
{"formula": "Fe2CoSi", "space_group": "F-43m", "property": "relaxed structure and ground state", "method": {"name": "optB86b-vdW", "program": "VASP 6.6.1", "in_general": "The crystal is relaxed with density functional theory in VASP, a plane-wave PAW code, using optB86b-vdW, a nonlocal van der Waals functional, with spin. DFT starts from a learned potential's guess (PET-MAD or PET-OMat) where that lies near the starting structure, and from the starting structure too where the guess goes far. A few collinear magnetic orders are tried wherever a moment survives, and the relaxation keeps the starting symmetry unless such an order lowers it. All this is at 0 K, for perfectly ordered crystals, without zero-point energy, spin–orbit coupling or a Hubbard U. VASP gives the energies, forces and stresses, and our own optimiser moves the atoms and the cell, with the stress corrected for the finite cutoff.", "caveats": ["This functional's exchange is a GGA's, which makes a magnetic insulator's gap far too narrow, or closes it. In our test rev-vdW-DF2 gave NiCl₂ 1.0 eV, where HSE06 gave 4.2."]}, "notes": ["This functional's exchange is a GGA's, which makes a magnetic insulator's gap far too narrow, or closes it. In our test rev-vdW-DF2 gave NiCl₂ 1.0 eV, where HSE06 gave 4.2."], "values": {"volume_Å3_per_atom": 10.8, "density_g_per_cm3": 7.64, "band_gap_eV": 0.0, "magnetic_order": "ferromagnetic", "net_spin_moment_μB_per_formula_unit": 4.92, "largest_atomic_spin_moment_μB": 2.63}, "structure": {"cell": {"a": 5.57}, "sites": [["Fe", "4a", 0, 0, 0], ["Fe", "4c", 0.25, 0.25, 0.25], ["Co", "4b", 0.5, 0.5, 0.5], ["Si", "4d", 0.75, 0.75, 0.75]], "relaxed_in": "optB86b-vdW", "starting_structure": "a calculated one from the Materials Project", "before_relaxation": {"space_group": "F-43m", "cell": {"a": 5.559}, "sites": [["Fe", "4a", 0, 0, 0], ["Fe", "4c", 0.25, 0.25, 0.25], ["Co", "4b", 0.5, 0.5, 0.5], ["Si", "4d", 0.75, 0.75, 0.75]]}}, "notes_on_the_results": {"notes": ["Relaxed Fe₂CoSi: space group F-43m, 4 atoms in the primitive cell, 10.80 Å³ per atom, 7.64 g/cm³", "Neighbours: Fe1 has 4 Fe at 2.41 Å, 4 Si at 2.41 Å and 6 Co at 2.78 Å. Fe2 has 4 Fe at 2.41 Å, 4 Co at 2.41 Å and 6 Si at 2.78 Å. Co has 10 Fe (4 at 2.41 and 6 at 2.78 Å) and 4 Si at 2.41 Å. Si has 10 Fe (4 at 2.41 and 6 at 2.78 Å) and 4 Co at 2.41 Å. The shortest Co–Co distance is 3.94 Å and Si–Si 3.94 Å.", "Elemental Fe couldn't be calculated in optB86b-vdW, so there is no formation energy.", "Magnetism: ferromagnetic, with a net moment of 4.92 μB per formula unit (μ₀M = 1.328 T). The moments within atomic spheres, whose radii are about 0.4 of each atom's shortest bond and so grow with it, are Fe1 1.36, Fe2 2.63, Co 1.04, Si −0.04 μB.", "This is the lowest state found from 17 collinear starts. On the structure relaxed from parallel spins, rougher runs with fewer k-points give the states these energies in meV per Fe or Co atom, by the share of pairs that are opposed: parallel, 0; 1/4 of Fe1–Fe2 at 2.41 Å and 1/3 of Co–Fe1 at 2.78 Å (0.8 μB on Co), +101; 1/4 of Fe1–Fe2 at 2.41 Å and half of Co–Fe1 at 2.78 Å (0.7 μB on Co), +120. With each relaxed and with the full k-points, the best other state of short period lies 119 meV per Fe or Co atom higher. An order that turns over less often, as with two layers up and two down, or unevenly, as with one spin in four, lies closer to parallel spins, at +101 meV per Fe or Co atom in the rougher runs, but isn't counted as the best other state. The list leaves out further states, from +145 up.", "Band gap (optB86b-vdW): none, so it is a metal. The density of states at the Fermi level, averaged over about 0.1 eV, is 0.38 per eV per atom. Its spin polarisation is 66%, in favour of the majority spin."]}, "run_times": {"this_calculation": ["The learned potential PET-OMat, first guess at the structure, which DFT may not use (4 atoms): 11 s on 4 vCPUs (AMD EPYC).", "VASP, optB86b-vdW single point, 19 runs: from 26 s (4 atoms, 5×5×5 k-mesh, spin-polarised, light settings) to 9.8 min (4 atoms, 8×8×8 k-mesh, spin-polarised, light settings) on 16 vCPUs, summing to 55 min.", "VASP, optB86b-vdW single point (16 atoms, 128 k-points, spin-polarised, light settings): 5.0 min on 32 vCPUs (Intel Xeon).", "The learned potential PET-OMat, finite-difference Hessian to precondition DFT's relaxation, 3 runs: from 11 s to 12 s (both of those: 4 atoms) on 4 vCPUs, summing to 34 s.", "VASP, optB86b-vdW relaxation, 4 runs (spin-polarised): from 1.8 min (4 atoms, 432 k-points, 3 steps) to 7.0 min (8 atoms, 256 k-points, 4 steps) on 16 vCPUs (AMD EPYC), summing to 20 min.", "VASP, optB86b-vdW single point with band energies (4 atoms, 14×14×14 k-mesh, bands at 108 k-points, spin-polarised): 2.1 min on 16 vCPUs (AMD EPYC).", "Together these used 23 vCPU-hours."]}}